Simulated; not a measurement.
{"formula": "U3NiRu2Al3", "space_group": "P-62m", "property": "Mössbauer parameters", "of": {"nucleus": "99Ru"}, "method": {"name": "r²SCAN", "program": "dft", "known_error": "In our tests its isomer shifts missed 11 measured ones by 0.06 mm/s on average, of a range of 1.9."}, "notes": ["The parameters are for atoms at rest. Velocities are for the γ ray of 89.4 keV. The coupling is eQVzz, for the excited level's tabulated quadrupole moment Q of +231 mb (Stone, IAEA, INDC(NDS)-0833, 2021).", "The hyperfine field rests on the calculated magnetic order, leaves out its orbital and dipolar parts, which can be as large, and isn't given as a value. In our tests on two oxides, with parallel spins, it was 0.9 and 2.9 times the measured one.", "The isomer shift is against Ru metal, from the density at the nucleus by a straight line that is fitted to the measured shifts of 11 sites. Four of those are complex ions, which we calculated in salts of our own choice. We haven't compared this nucleus's calculated couplings with measured ones.", "Spin–orbit coupling is left out, which can move the gradients at and beside U. In our tests it moved some heavy elements' by next to nothing, and Bi's in Bi₂Se₃ by over half.", "The gradients are those of the magnetic state, whose order, uneven filling of the orbitals or slight distortion can give a site a gradient or an asymmetry that the structure's symmetry forbids.", "The remaining notes are on the crystal's structure and ground state.", "A partly filled 5f shell has several states in r²SCAN, and a calculation can end in one that is up to 0.1 eV per atom above the lowest, with another gap and another ranking of the magnetic orders. In our tests, r²SCAN's volumes for metals with moments on uranium ran from 4% too small to 7% too large.", "DFT can miss strong correlation in the 5f bands of uranium, so the real states at the Fermi level may be quite different.", "r²SCAN can give a metal moments that are too large, or that the real one lacks, and can choose the wrong order."], "caution": "The crystal's structure or ground state is in some doubt; see the notes after the results.", "values": {"sites": {"Ru": {"isomer_shift_mm_per_s": 0.23, "quadrupole_coupling_mm_per_s": 1.11, "Vzz_1e21_V_per_m2": 14.3, "asymmetry": 0.31, "Vzz_axis": "along c", "contact_hyperfine_field_T": null}}}, "structure": {"cell": {"a": 6.878, "c": 3.985}, "sites": [["U", "3f", 0.4237, 0, 0], ["Ni", "1a", 0, 0, 0], ["Ru", "2d", "1/3", "2/3", 0.5], ["Al", "3g", 0.7706, 0, 0.5]], "relaxed_in": "r²SCAN", "starting_structure": "a calculated one from the Materials Project"}, "ground_state": {"method": "r²SCAN", "program": "dft", "energy_above_hull_meV_per_atom": 47, "magnetic_order": "antiferromagnetic"}, "notes_on_the_results": {"notes": ["At Ru the calculation gives a contact hyperfine field of zero.", "By Löwdin's projections, Ru's d orbitals hold 7.31 electrons, and dxy + dx²−y² − (dxz + dyz)/2 − dz² is +0.01, with z along the axis of Vzz. These counts move charge from anions to cations, so they compare only between sites with like neighbours, and to about 0.03 electron. A positive imbalance makes Vzz more positive, but uneven p orbitals, which aren't counted, often outweigh it.", "The remaining notes are on the crystal's structure and ground state.", "The ground state's moments on uranium are the spins alone, without the orbital moments that spin–orbit coupling brings. The real moments on uranium, and their order, may be quite different, and in many such metals they vanish.", "In its magnetic order, a distortion strains the crystal by up to 0.7% and shifts atoms by up to 0.06 Å, which is averaged out in the structure that is given."]}, "run_times": {"this_property": ["r²SCAN single point with electric field gradients, 2 runs (18 atoms, spin-polarised): 2.0 min (300 k-points) and 3.7 min (576 k-points) on 16 vCPUs (AMD EPYC).", "r²SCAN single point (18 atoms, 300 k-points, spin-polarised): 2.1 min on 16 vCPUs (AMD EPYC).", "Together these used 2.1 vCPU-hours."]}}